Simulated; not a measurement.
{"formula": "BiInS3", "space_group": "Ama2", "property": "piezoelectric response", "method": {"name": "r²SCAN+rVV10, from the Berry phases and stresses of strained cells, the Born charges and the vibrations at Γ, at 0 K, with the response to a field in r²SCAN", "program": "dft", "known_error": "In our tests of r²SCAN on three crystals like wurtzite, d₃₃ was 2 to 20% from the measured one, and a soft crystal's coefficients, or those whose electrons' and atoms' parts largely cancel, can be much further off."}, "notes": ["The coefficients are the independent ones of one domain, in Voigt's notation, with x along a and y in the plane of a and b. e is for a held strain, and d for a free crystal. Both change sign in the inverted crystal.", "The values leave out spin–orbit coupling."], "caution": "Some of these results are doubtful; see the notes after them.", "structure": {"cell": {"a": 3.812, "b": 19.267, "c": 6.848}, "sites": [["Bi", "4b", 0.25, 0.1553, 0], ["In", "4b", 0.25, 0.3554, 0.0147], ["S", "4b", 0.25, 0.0829, 0.3372], ["S", "4b", 0.25, 0.2345, 0.6322], ["S", "4b", 0.25, 0.4224, 0.3378]], "relaxed_in": "r²SCAN+rVV10", "starting_structure": "a calculated one from the Alexandria database"}, "values": {"largest_longitudinal_e_C_per_m2": null, "largest_longitudinal_d_pC_per_N": null, "largest_shear_d_pC_per_N": null, "size_of_hydrostatic_d_pC_per_N": null, "largest_longitudinal_g_mV_m_per_N": null, "largest_thickness_coupling_k2_percent": null, "largest_shear_thickness_coupling_k2_percent": null, "largest_clamped_film_e31f_C_per_m2": null, "largest_harvesting_figure_GPa": null, "e_C_per_m2": null, "d_pC_per_N": null}, "ground_state": {"method": "r²SCAN+rVV10", "program": "dft", "energy_above_hull_meV_per_atom": 69, "magnetic_order": "none"}, "notes_on_the_results": {"notes": ["No reliable coefficients were found. With the atoms free, the lowest eigenvalue of the elastic constants, which counts a shear's constant twice, is −20.3 GPa, and still −9.5 GPa with the vibrations and strains stiffened by their likely error, so in this method the structure is mechanically unstable. The lowest eigenvalue belongs to the strain ε₄, with x along a and y in the plane of a and b. What the strained cells gave in r²SCAN+rVV10 follows. Those numbers are for a cell that is held in this shape, and don't count as results. Elastic constants, with the atoms free and no field: C₁₁ = 116, C₁₂ = 21.2, C₁₃ = 28.3, C₂₂ = 36.8, C₂₃ = 8.8, C₃₃ = 78.9, C₄₄ = −10.2, C₅₅ = 27.3 and C₆₆ = 17.3 GPa. Piezoelectric stress coefficients, with x along a and y in the plane of a and b: e₁₅ = −0.24, e₂₄ = −0.06, e₃₁ = −0.14, e₃₂ = 0.20 and e₃₃ = −0.09 C/m².", "The lowest vibration at Γ, at 19 cm⁻¹, is too near zero to tell whether the crystal would distort.", "The remaining notes are on the crystal's structure and ground state.", "The crystal lies 69 meV per atom above another structure of this formula, one built by analogy with a form of InSbS₃, in space group Pnma.", "Spin–orbit coupling narrows the gap in r²SCAN+rVV10 little, if at all. In our tests on such compounds of Pb, Bi or Po, that gap was typically 20 to 30% narrower than HSE06's, which may itself be too wide."]}, "run_times": {"this_property": ["r²SCAN+rVV10 finite-difference Γ-point phonons with their ground state (10 atoms, 60 k-points): 53 s on 16 vCPUs (AMD EPYC).", "r²SCAN DFPT permittivity and Born charges with their ground state (10 atoms, 60 k-points, further k-points of its own for the field's response): 34 s on 16 vCPUs (AMD EPYC).", "r²SCAN+rVV10 single point with Berry-phase polarisation (10 atoms, 225 k-points): 30 s on 4 vCPUs (Intel Xeon).", "r²SCAN+rVV10 single point with Berry-phase polarisation, 6 runs (10 atoms, 225 k-points): 9 to 14 s each on 16 vCPUs (AMD EPYC), summing to 70 s.", "Together these used 44 vCPU-minutes."]}}